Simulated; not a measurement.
{"formula": "Rb4Pa3NpS12", "space_group": "Im-3m", "property": "band gap", "method": {"name": "HSE06, without phonons or spin–orbit coupling", "program": "dft"}, "notes": ["HSE06 exaggerates a metal's splitting of the spins, and can make a half-metal of one that really has no such gap, or no moments.", "The calculation keeps the crystal's symmetry, so it could miss a gap that needs orbitals or charges to order, or atoms to pair.", "The remaining notes are on the crystal's structure and ground state.", "Few compounds of Pa have been made, so a missing competing phase is likelier than usual.", "A partly filled 5f shell has several states in r²SCAN, and a calculation can end in one that is up to 0.1 eV per atom above the lowest, with another gap and another ranking of the magnetic orders.", "The ground state's moments on neptunium are the spins alone, without the orbital moments that spin–orbit coupling brings. The real moments on neptunium, and their order, may be quite different, or they may vanish.", "r²SCAN puts the filled 5f levels of neptunium too high and the empty ones too low, so the real gap may be much wider than r²SCAN's.", "The ground state's band edges weren't searched for again with spin–orbit coupling, so its gap with that may be too wide. The ground state's two gaps alone don't show whether spin–orbit coupling has inverted the bands.", "r²SCAN+rVV10 can choose the wrong magnetic order, or give one to a crystal that really has none."], "caution": "Some of these results are doubtful; see the notes after them.", "values": {"band_gap_eV": 0.0, "gap_of_one_spin_eV": 2.01}, "structure": {"cell": {"a": 10.447}, "sites": [["Rb", "8c", 0.25, 0.25, 0.25], ["Pa", "6b", 0, 0.5, 0.5], ["Np", "2a", 0, 0, 0], ["S", "12d", 0.25, 0, 0.5], ["S", "12e", 0.2489, 0, 0]], "relaxed_in": "r²SCAN+rVV10", "starting_structure": "a calculated one from the Alexandria database"}, "ground_state": {"method": "r²SCAN+rVV10", "program": "dft", "energy_above_hull_meV_per_atom": 33, "band_gap_eV": 0.39, "band_gap_with_spin_orbit_eV": 0.27, "magnetic_order": "ferrimagnetic", "kind_of_order_is_decided_in_this_method": false}, "notes_on_the_results": {"notes": ["HSE06's gap comes out well under the semilocal one, so its electrons may have settled in another state.", "The valence and conduction bands overlap, by at least 0.44 eV.", "It is a half-metal in HSE06: the majority spin has a gap of 2.01 eV, with the Fermi level about 0.1 eV above the gap's lower edge.", "HSE06's state is the lower of two that were found with the d or f orbitals filled differently, by 2 meV per atom.", "In r²SCAN+rVV10 it isn't a half-metal.", "The remaining notes are on the crystal's structure and ground state.", "The magnetic order is undecided, since the states that were compared may fill their orbitals differently.", "A distortion to a lower symmetry shifts atoms by up to 0.10 Å, which is averaged out in the structure that is given."], "on_the_method": {"known_error": "In our tests HSE06 and r²SCAN disagreed on which magnets are half-metals, as on Co₂MnSi and Co₂FeSi, and we have no test of one spin's gap against measurement."}}, "run_times": {"this_property": ["HSE06 single point with band energies, 2 runs (40 atoms, 4 k-points, bands at 7 k-points, spin-polarised): 12 to 17 min each on 32 vCPUs.", "PBEsol+U single point, with its SCF unconverged (40 atoms, 3 k-points, spin-polarised): 2.5 min on 4 vCPUs (Intel Xeon).", "PBEsol+U single point, 2 runs (40 atoms, 3 k-points, spin-polarised): 69 s to 16 min each on 4 vCPUs (Intel Xeon).", "PBEsol+U search for the lowest filling of the orbitals (40 atoms, 3 k-points, spin-polarised, light settings): 4.0 min on 4 vCPUs (Intel Xeon).", "Together these used 17 vCPU-hours."]}}